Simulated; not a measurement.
{"material": "Cu₁₀Sn₃ with Fe on 2 of 20 Cu sites and Bi on 2 of 6 Sn sites", "family": "alloyed compounds of solder joints and wire bonds", "design": {"compound": "Cu10Sn3", "pad_additive": "Fe", "pad_percent": 10, "solder_additive": "Bi", "solder_percent": 40}, "formula": "Cu9FeSn2Bi", "started_from": "a measured structure of the plain compound (Brandon et al., Acta Crystallographica B 31, 774, 1975; Crystallography Open Database 2106488)", "space_group_of_that_start": "P6_3", "method": "r²SCAN, at 0 K, with the cell and atoms relaxed and without spin–orbit coupling", "check_against_measurements": {"summary": "For plain compounds the change of volume passed its check against diffraction, where differences between two missed by 1.6 percentage points (root mean square, 106 crystals), or 2.1 for those of Fe and Co (19). So did an additive's effect on it in alloys without Fe or Co, missing by 0.8 in 10 series. The heat was compared with calorimetry on 52 crystals, and on 11 additions, whose effects it missed by 3.7 kJ for each mole of atoms, against a bar of 2.5, and the energy above rivals is unchecked.", "properties": {"change of volume": {"bar": "missed, with an error in an additive's effect of 1.01 percentage points in alloys with Fe or Co, the only ones that missed, against a bar of 1 and 1.7 for predicting no change", "least_change_taken_as_resolved": "2.2 percentage points"}, "heat of reaction": {"bar": "missed, with an error in a change of 11 kJ for each mole of atoms, against a bar of 8 and 27 for predicting no change", "least_change_taken_as_resolved": "11.1 kJ/mol of atoms"}}}, "warnings": "The compound is in the lowest of the ordered structures that were tried, which isn't always the one that is known, and it may form only when hot or under pressure. Most measured compounds of Cu, Ni, Fe and Co give out more heat than is calculated, so a positive heat needn't mean that one doesn't form. The rivals are the elements and a list of binary compounds, calculated in the same way, with no solid solutions or ternary compounds. Phonons aren't tested.", "volume_change_on_forming_from_the_solid_elements_percent": -9.25, "heat_of_formation_kJ_per_mole_of_atoms": 12.61, "energy_above_its_rivals_kJ_per_mole_of_atoms": 14.14, "rivals_lowest_mixture_by_shares_of_the_atoms": {"Cu": 0.538, "Fe": 0.077, "Bi": 0.077, "CuSn": 0.308}, "largest_move_of_an_atom_on_relaxing_angstrom": 0.45, "largest_strain_of_the_cells_shape_percent": 2.2, "passes_the_test_of_stability": false, "test_of_stability": "On relaxing, no atom moves by over 0.6 Å and the cell's shape strains by at most 12%. The crystal also lies at most 5 kJ for each mole of atoms above its rivals, or, if the compound without additives already lies above its own rivals, at most 5 kJ more than that.", "volume_cubic_angstrom_per_atom": 14.431, "density_g_per_cm3": 9.508, "structure_before_relaxing": {"cell_angstrom": [[7.334, 0.0, 0.0], [-3.667, 6.3515, 0.0], [0.0, 0.0, 7.8683]], "symbols": ["Cu", "Cu", "Cu", "Cu", "Cu", "Cu", "Cu", "Cu", "Cu", "Cu", "Cu", "Cu", "Cu", "Fe", "Cu", "Fe", "Cu", "Cu", "Cu", "Cu", "Bi", "Sn", "Sn", "Sn", "Bi", "Sn"], "fractional_positions": [[0.0, 0.0, 0.0], [0.0, 0.0, 0.5], [0.33333, 0.66667, 0.0677], [0.66667, 0.33333, 0.5677], [0.33333, 0.66667, 0.404], [0.66667, 0.33333, 0.904], [0.33333, 0.66667, 0.7327], [0.66667, 0.33333, 0.2327], [0.0179, 0.3528, 0.5622], [0.6651, 0.0179, 0.0622], [0.6472, 0.6651, 0.5622], [0.9821, 0.6472, 0.0622], [0.3349, 0.9821, 0.5622], [0.3528, 0.3349, 0.0622], [0.035, 0.3574, 0.8946], [0.6776, 0.035, 0.3946], [0.6426, 0.6776, 0.8946], [0.965, 0.6426, 0.3946], [0.3224, 0.965, 0.8946], [0.3574, 0.3224, 0.3946], [0.02, 0.32, 0.2277], [0.7, 0.02, 0.7277], [0.68, 0.7, 0.2277], [0.98, 0.68, 0.7277], [0.3, 0.98, 0.2277], [0.32, 0.3, 0.7277]]}, "structure_after_relaxing": {"cell_angstrom": [[7.3055, 0.0665, 0.0369], [-3.5953, 6.3087, -0.0096], [0.0388, 0.0106, 8.0992]], "symbols": ["Cu", "Cu", "Cu", "Cu", "Cu", "Cu", "Cu", "Cu", "Cu", "Cu", "Cu", "Cu", "Cu", "Fe", "Cu", "Fe", "Cu", "Cu", "Cu", "Cu", "Bi", "Sn", "Sn", "Sn", "Bi", "Sn"], "fractional_positions": [[-0.00274, 0.00088, -0.05574], [0.00381, 0.00103, 0.51657], [0.33456, 0.66999, 0.04311], [0.66943, 0.32618, 0.55741], [0.33286, 0.66417, 0.42187], [0.6665, 0.33203, 0.90402], [0.34082, 0.66982, 0.73237], [0.66469, 0.3349, 0.22962], [0.03131, 0.36251, 0.57413], [0.66724, 0.02816, 0.05653], [0.64945, 0.67197, 0.56335], [0.95199, 0.63827, 0.05698], [0.33412, 0.97219, 0.57287], [0.36161, 0.33507, 0.05723], [0.03007, 0.36602, 0.89424], [0.67081, 0.02061, 0.40117], [0.646, 0.67277, 0.8966], [0.95054, 0.634, 0.40257], [0.33117, 0.97572, 0.89172], [0.3749, 0.33525, 0.41021], [0.02802, 0.31167, 0.23439], [0.70824, 0.02502, 0.73121], [0.67049, 0.70561, 0.22963], [0.97959, 0.67922, 0.73019], [0.28037, 0.96799, 0.23203], [0.32414, 0.29894, 0.7315]]}, "additives_sites": "One ordered arrangement, the lowest that the learned potential PET-MAD found on relaxing candidates. It also gave the starting volume.", "moments_from_a_parallel_start_bohr_magnetons": [-0.0, -0.0, 0.01, 0.01, 0.01, 0.01, 0.0, 0.01, -0.01, -0.01, -0.02, -0.01, -0.0, 2.75, -0.01, 2.76, -0.01, -0.0, -0.01, -0.01, -0.01, -0.01, -0.02, -0.01, -0.01, -0.01], "run_times": ["search of arrangements with the learned potential PET-MAD (26 atoms): 104 s on 16 vCPUs (AMD EPYC).", "r²SCAN relaxation of the cell, 2 runs (26 atoms): 3,748 to 4,919 s each on 16 vCPUs (AMD EPYC).", "r²SCAN relaxation of the cell, 2 runs (26 atoms): 3,829 to 4,096 s each on 60 vCPUs (AMD EPYC)."]}